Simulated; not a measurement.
{"formula": "C6H4CuNO2", "space_group": "Fdd2", "property": "spin–orbit splittings at the band edges", "method": {"name": "r²SCAN with spin–orbit coupling", "program": "dft", "known_error": "In our tests on 11 semiconductors with no atom heavier than tellurium, r²SCAN's split-off energies were typically 5% under the measured ones (in Carrier and Wei, arXiv:cond-mat/0403409), while its gaps are usually too narrow, and its spin splittings have had only one test against measurement (Sakano et al., arXiv:1205.3005)."}, "notes": ["The bands, and so the gap, were made self-consistent with spin–orbit coupling, with no atom moved.", "The remaining notes are on the crystal's structure and ground state.", "r²SCAN binds monovalent Cu in oxides too weakly against divalent Cu and the metal, by about 0.1 eV for each Cu atom in our test against measurement. So it makes Cu₂O unstable against CuO and Cu, though the real one is stable.", "r²SCAN+rVV10 puts Cu's and Ag's filled d levels too high, so such a compound's gap is typically 0.6 to 1.1 eV too narrow, and can close."], "caution": "The crystal's structure or ground state is in some doubt; see the notes after the results.", "structure": {"cell": {"a": 12.194, "b": 26.51, "c": 7.177}, "sites": [["N", "16b", 0.0821, 0.0677, 0], ["H", "16b", 0.0466, 0.111, 0.2319], ["H", "16b", 0.045, 0.1925, 0.0601], ["H", "16b", 0.1165, 0.0309, 0.7508], ["H", "16b", 0.1176, 0.1087, 0.5618], ["Cu", "16b", 0.1043, 0.009, 0.1356], ["C", "16b", 0.0622, 0.1124, 0.0836], ["C", "16b", 0.0621, 0.1575, 0.9872], ["C", "16b", 0.0838, 0.1571, 0.7964], ["C", "16b", 0.0863, 0.2052, 0.6872], ["C", "16b", 0.0999, 0.0672, 0.8147], ["C", "16b", 0.1018, 0.1108, 0.7099], ["O", "16b", 0.0508, 0.2448, 0.7581], ["O", "16b", 0.1237, 0.4508, 0.7728]], "relaxed_in": "r²SCAN+rVV10", "starting_structure": "a measured one from the Crystallography Open Database"}, "values": {"r²SCAN_gap_without_the_coupling_eV": 1.11, "r²SCAN_gap_with_the_coupling_eV": 1.1, "valence_top_at": "Γ", "conduction_bottom_at": "Γ", "valence_spin_splitting_meV": 1, "valence_spin_splitting_coefficient_α_eV_Å": "under 0.05", "conduction_spin_splitting_meV": 0, "conduction_spin_splitting_coefficient_α_eV_Å": "under 0.05"}, "ground_state": {"method": "r²SCAN+rVV10", "program": "dft", "energy_above_hull_meV_per_atom": 247, "magnetic_order": "none"}, "notes_on_the_results": {"notes": ["Without the coupling, neither edge is a threefold level that lies clear of the other bands, so no split-off energy is given.", "Spins at the valence edge: the band's two branches lie within 1 meV of each other. Near Γ they have no splitting that is linear in k, or one with a coefficient under 0.05 eV Å. The fit gives about 0.023, which is too small to be resolved here.", "Spins at the conduction edge: the band's two branches lie within 1 meV of each other. Near Γ they have no splitting that is linear in k, or one with a coefficient under 0.05 eV Å. The fit gives about 0.005, which is too small to be resolved here.", "The remaining notes are on the crystal's structure and ground state.", "Its volume ends 6% smaller than in the measured structure from which it began."]}, "run_times": {"this_property": ["r²SCAN single point (56 atoms, 15 k-points): 17 s on 4 vCPUs (AMD EPYC).", "r²SCAN single point (56 atoms, 64 k-points): 19 s on 16 vCPUs (AMD EPYC).", "r²SCAN single point with band energies, 2 runs (56 atoms, 15 k-points): 10 s (bands at 4 k-points) and 24 s (bands at 27 k-points) on 16 vCPUs (AMD EPYC).", "r²SCAN+SOC single point with band energies (56 atoms, 15 k-points, with a search for the band edges over many further k-points): 2.3 min on 16 vCPUs (AMD EPYC).", "Together these used 52 vCPU-minutes."]}}